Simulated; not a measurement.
{"formula": "MnGa2S4", "space_group": "Pm", "property": "magnetic ordering temperature, exchange couplings and magnons", "method": {"name": "r²SCAN linear response, with a classical Monte Carlo", "program": "The DFT code and UppASD 6.0.2", "known_error": "On insulators it came within a fifth of the measured ordering temperature for 10 of 16 in our first test, but within a quarter for only 3 of 11 in a second, where it gave 0.5 to 5 times the measured one."}, "notes": ["The spins are turned slightly, with all the electrons free to relax, and the energy is mapped on E = −Σ J e·e over pairs of unit vectors, so a positive J favours parallel spins.", "The magnons are from linear spin-wave theory without anisotropy.", "The response is on a k-mesh of 72 points, with 152 empty bands and a smearing of 0.05 eV.", "The Curie–Weiss temperature is much rougher than an ordering temperature, and can have the wrong sign where couplings compete.", "A coupling's neighbours are the number of such pairs that an atom of its first site has, on average.", "With the same couplings, quantum spins S would have mean-field and Curie–Weiss temperatures (S + 1)/S times as large as these classical ones.", "For Cr, Mn, Fe and Ni, r²SCAN's couplings are about 1.1 to 1.7 times too strong (judging by Alaei et al., arXiv:2504.15764). Classical spins order too low, which partly hides that in the temperature.", "The remaining notes are on the crystal's structure and ground state.", "r²SCAN can choose the wrong magnetic order, or give one to a crystal that really has none."], "caution": "The crystal's structure or ground state is in some doubt; see the notes after the results.", "structure": {"cell": {"a": 6.178, "b": 3.668, "c": 6.749, "beta": 89.73}, "sites": [["Mn", "1a", 0, 0, 0], ["Ga", "1b", 0.0244, 0.5, 0.484], ["Ga", "1b", 0.4738, 0.5, 0.7949], ["S", "1a", 0.3898, 0, 0.9881], ["S", "1a", 0.8683, 0, 0.3342], ["S", "1b", 0.3813, 0.5, 0.4818], ["S", "1b", 0.8624, 0.5, 0.8045]], "relaxed_in": "r²SCAN", "starting_structure": "a calculated one from the Materials Project"}, "values": {"neel_temperature_K": 90, "mean_field_temperature_K": 270, "curie_weiss_temperature_K": -304, "model_keeps_the_order": true, "magnon_bandwidth_meV": 30, "fastest_magnon_speed_km_per_s": 16, "slowest_magnon_speed_km_per_s": 4.0, "mean_spins_with_what_they_induce_μB": {"Mn": 4.92}, "chief_couplings": [{"pair": "Mn–Mn", "distance_Å": 3.67, "neighbours": 2, "spins": "opposed", "J_meV": -32.9}, {"pair": "Mn–Mn", "distance_Å": 6.18, "neighbours": 2, "spins": "parallel", "J_meV": -1.2}, {"pair": "Mn–Mn", "distance_Å": 7.19, "neighbours": 4, "spins": "opposed", "J_meV": -1.0}, {"pair": "Mn–Mn", "distance_Å": 7.68, "neighbours": 4, "spins": "opposed", "J_meV": -1.1}]}, "measured": ["Measured on MnGa2S4 (alpha, monoclinic, C2/c): Curie-Weiss temperature -50 K.", "Measured on MnGa2S4 (alpha, monoclinic, C2/c): Néel temperature 23.5 K."], "ground_state": {"method": "r²SCAN", "program": "dft", "energy_above_hull_meV_per_atom": 50, "magnetic_order": "antiferromagnetic"}, "notes_on_the_results": {"notes": ["In this calculation it is an insulator.", "All of one atom's couplings add up to: Mn +69.7 meV. In such a sum each counts as positive where it favours this order. The model fades them out between 7 and 14 Å, and each sum is of the faded ones, though the chief couplings are given whole. In the model, parallel spins lie 74 meV per spin above this order, with the structure held.", "In the model this order is stable against every small turn, so no spiral, canting or other order lies lower.", "The remaining notes are on the crystal's structure and ground state.", "The crystal lies 50 meV per atom above another structure of this formula, one from the Materials Project in space group I-4.", "Without a U, the gap in r²SCAN of a compound with moments on an open d shell can be several times too narrow."]}, "run_times": {"this_property": ["r²SCAN single point (14 atoms, 54 k-points, spin-polarised, light settings): 26 s on 4 vCPUs (Intel Xeon).", "r²SCAN single point with exchange couplings (14 atoms, 72 k-points, spin-polarised): 4.3 min on 16 vCPUs (Intel Xeon).", "UppASD, classical Heisenberg Monte Carlo temperature scan with the model's ground state and spin waves (2 spins and 66 couplings per cell, supercells of some thousands of spins): 25 s on 16 vCPUs (AMD EPYC).", "Together these used 77 vCPU-minutes."]}}